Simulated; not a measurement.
{"formula": "In2SiF6", "space_group": "P6_3mc", "property": "Bader charges", "method": {"name": "r²SCAN, with Bader's analysis of the density", "program": "our DFT code", "known_error": "In our tests on over 100 crystals, our DFT code's and VASP's mean charges of an element differed by 0.01 e in the median, and by about 0.3 e at most, in perchlorates, where our DFT code's match a calculation with all the electrons."}, "notes": ["A Bader charge is not an oxidation state: in a salt it's usually smaller, and in an alloy it also counts how the atoms share the space.", "Our own script averages the atoms' charges, and gives any maximum of the density on a bond between two like atoms of a non-metal or metalloid to those atoms.", "The remaining notes are on the crystal's structure and ground state.", "The gap of a halide in r²SCAN is typically 25 to 35% too narrow, by our tests."], "caution": "The crystal's structure or ground state is in some doubt; see the notes after the results.", "structure": {"cell": {"a": 5.815, "c": 9.803}, "sites": [["In", "2a", 0, 0, 0], ["In", "2b", "1/3", "2/3", 0.216], ["Si", "2b", "1/3", "2/3", 0.8197], ["F", "6c", 0.1946, 0.8054, 0.7213], ["F", "6c", 0.4715, 0.5285, 0.9197]], "relaxed_in": "r²SCAN", "starting_structure": "a calculated one from the Open Quantum Materials Database"}, "values": {"mean_charges_e": {"In": 0.97, "Si": 3.41, "F": -0.89}, "mean_basin_volumes_Å3": {"In": 26.9, "Si": 2.3, "F": 14.4}}, "ground_state": {"method": "r²SCAN", "program": "our DFT code", "energy_above_hull_meV_per_atom": 22, "magnetic_order": "none"}, "notes_on_the_results": {"notes": ["The remaining notes are on the crystal's structure and ground state.", "The crystal lies 22 meV per atom above another structure of this formula, one built by analogy with a form of In₂TiF₆, in space group Fmmm."]}, "run_times": {"this_property": ["Our DFT code, r²SCAN single point with Bader charges (18 atoms, 196 k-points): 43 s on 4 vCPUs (Intel Xeon)."]}}